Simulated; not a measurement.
{"formula": "La3Zn3Si", "space_group": "Imm2", "property": "relaxed structure and formation energy", "method": {"name": "r²SCAN", "program": "dft", "known_error": "On alloys and other crystals with few anions or none in our tests, it missed measured formation enthalpies by 0.05 eV per atom and volumes by 1.5% on average. Its competing phases and elements may have used any of our builds. Put on one zero, their energies agreed within 0.13 meV per atom in nine of ten, but about one magnetic run in fifty ended in another state."}, "notes": ["A learned potential took the relaxation's first steps, and DFT finished it. No distortion of lower symmetry was looked for, except any that an order of spins or orbitals brings, so the crystal may be unstable against one.", "The hull is built from a list of measured and predicted phases of these elements, in the same method. Most of those were relaxed by a learned potential and then loosely by DFT, which in a few left the potential's cell as it was.", "The states at the Fermi level are averaged over about 0.1 eV.", "A label such as La1 counts that element's sites, in the structure's order.", "The formation energy is relative to double hcp La, hcp Zn and diamond Si.", "Our list of phases has no other structure of this formula, so none was compared.", "r²SCAN can give a metal moments that are too large, or that the real one lacks, and can choose the wrong order."], "values": {"formation_energy_eV_per_atom": -0.455, "energy_above_hull_meV_per_atom": 59, "cohesive_energy_eV_per_atom": 3.44, "band_gap_eV": 0.0, "states_at_fermi_level_per_eV_per_atom": 0.73, "unenhanced_sommerfeld_coefficient_mJ_per_K2_per_mol_of_atoms": 1.72, "density_g_per_cm3": 5.91, "volume_Å3_per_atom": 25.71, "magnetic_order": "antiferromagnetic", "kind_of_order_is_decided_in_this_method": true, "net_moment_μB_per_formula_unit": 0.0, "dimensions_of_bonding": 3, "is_polar": true, "nearest_neighbours_Å": {"Zn–Si": 2.48, "Zn–Zn": 2.54, "La–Zn": 3.18, "La–Si": 3.22}, "neighbours": {"La1": "5 Zn (4 at 3.18 and 1 at 3.60 Å), 2 Si at 3.22 Å and 4 La at 3.93 Å", "La2": "7 Zn (4 at 3.21, 2 at 3.32 and 1 at 3.51 Å) and 4 La at 3.93 Å", "La3": "4 Si at 3.22 Å and 8 Zn (6 at 3.31 and 2 at 3.54 Å)", "Zn1": "2 Si at 2.51 Å (113° apart) and 7 La (4 at 3.18, 2 at 3.31 and 1 at 3.51 Å)", "Zn2": "2 Zn at 2.54 Å (111° apart) and 7 La (4 at 3.21, 2 at 3.54 and 1 at 3.60 Å)", "Zn3": "1 Si at 2.48 Å, 2 Zn at 2.54 Å and 6 La (4 at 3.31 and 2 at 3.32 Å)", "Si": "3 Zn (1 at 2.48 and 2 at 2.51 Å) and 6 La at 3.22 Å"}, "lowest_mixture_of_other_formulas": [{"formula": "LaZn2", "space_group": "Imma", "share_of_atoms": 0.571, "formation_energy_eV_per_atom": -0.4, "structure_is_from": "the Materials Project"}, {"formula": "La4Si3", "space_group": "I-43d", "share_of_atoms": 0.333, "formation_energy_eV_per_atom": -0.762, "structure_is_by_analogy": true}, {"formula": "LaZn", "space_group": "Pm-3m", "share_of_atoms": 0.095, "formation_energy_eV_per_atom": -0.329, "structure_is_from": "the Materials Project"}], "energy_above_that_mixture_meV_per_atom": 59}, "structure": {"cell": {"a": 4.351, "b": 4.191, "c": 19.744}, "sites": [["La", "2a", 0, 0, 0], ["La", "2a", 0, 0, 0.3724], ["La", "2b", 0, 0.5, 0.1764], ["Zn", "2a", 0, 0, 0.55], ["Zn", "2a", 0, 0, 0.8178], ["Zn", "2b", 0, 0.5, 0.7455], ["Si", "2b", 0, 0.5, 0.6201]], "relaxed_in": "r²SCAN", "before_relaxation": {"source": "a calculated one from the Alexandria database", "space_group": "Imm2", "cell": {"a": 4.19, "b": 4.323, "c": 19.801}, "sites": [["La", "2a", 0, 0, 0], ["La", "2a", 0, 0, 0.3707], ["La", "2b", 0, 0.5, 0.176], ["Zn", "2a", 0, 0, 0.548], ["Zn", "2a", 0, 0, 0.8181], ["Zn", "2b", 0, 0.5, 0.7453], ["Si", "2b", 0, 0.5, 0.6199]]}}, "run_times": {"relaxation_and_ground_state": ["The learned potential PET-MAD, first guess at the structure, which DFT may not use (7 atoms): 10 s on 4 vCPUs (Intel Xeon).", "r²SCAN single point, 4 runs (7 atoms): from 12 s (200 k-points, light settings) to 51 s (192 k-points, spin-polarised, light settings) on 4 vCPUs (AMD EPYC), summing to 2.4 min.", "r²SCAN single point, 6 runs (spin-polarised): from 19 s (14 atoms, 96 k-points, light settings) to 37 s (14 atoms, 256 k-points) on 16 vCPUs (AMD EPYC), summing to 2.8 min.", "r²SCAN relaxation, 2 runs (spin-polarised): 53 s (7 atoms, 243 k-points, 6 steps) and 60 s (14 atoms, 100 k-points, 7 steps) on 16 vCPUs (AMD EPYC).", "r²SCAN single point with band energies (14 atoms, 256 k-points, bands at 156 k-points, spin-polarised): 82 s on 16 vCPUs (AMD EPYC).", "Together these used 1.8 vCPU-hours."]}}